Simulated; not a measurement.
{"formula": "Ba2Cu3AmO6", "space_group": "P4/mmm", "property": "orbital make-up of the electronic states", "method": {"name": "r²SCAN+U (U = 3 eV on Cu), with Löwdin's projections of the states", "program": "our DFT code", "known_error": "In our tests on eleven compounds of Cr to Ni, VASP's U, which acts on other orbitals than our DFT code's, gave the d states 1 to 9 points more of the valence edge, in one made the lowest empty state another band's, and moved the d states' centre up by up to 0.4 eV and the anion's p down by up to 0.6 in the five where those were compared, while another choice of orbitals often changes a share by 10 to 60% of itself."}, "notes": ["Our DFT code projects the states on free atoms' orbitals, made orthogonal by Löwdin's method, and our own script averages over energy, so counts and shares are approximate.", "A shell's centre is the mean energy of the middle 80% of its filled states, over all its element's atoms, and its marks are the means around their 10% and 90% points. Its count includes its share of the bonds, so a formally empty shell has one too.", "What a shell has below the lowest energy that is counted, as in the 2s bands of N, O and F, is left out, so its count can be short.", "Energies are from the valence-band top, and states are counted down to −12 eV, or −17 for Ba 5p. A shell may have gaps between its marks, so its centre is a mean and needn't be a level. Weight in a distant band can pull a mark far out, and the centre too.", "The U lowers the filled states of the shell that it acts on and raises the empty ones, so these figures depend on its size.", "In reality the 5f states of Am are much changed by spin–orbit coupling and by correlation, which are left out, so their figures are only a rough guide.", "The shares of the highest filled and the lowest empty state are means over any states that are degenerate with them. Those within 0.3 eV can differ, since a flatter band nearby can outweigh that state.", "The rest of the states lies in shells that aren't named, such as most elements' outer s, or in no orbital, as between the atoms. Most metals' empty p shells aren't projected on, so their neighbours' counts and shares take in part of that weight.", "The empty d shell of Ba is projected on for the shares, and not for the counts.", "The d shells of Ba and Am are wide enough to take in part of the neighbours' states, so their weight in the filled states can be too high.", "These states are calculated without spin–orbit coupling, which would split Ba 5p.", "The remaining notes are on the crystal's structure and ground state.", "Nearly all the compounds of Am from which the hull is built are copies of like elements' compounds, so a missing competing phase is likelier than usual.", "A partly filled 5f shell has several states in r²SCAN, and a calculation can end in one that is up to 0.1 eV per atom above the lowest, with another gap and another ranking of the magnetic orders. In our tests against measurement, r²SCAN bound trivalent americium too weakly, by about 0.8 eV for each Am atom, and tetravalent by 0.4. So it can make americium divalent where it really isn't.", "The ground state's moments on americium are the spins alone, without the orbital moments that spin–orbit coupling brings. In trivalent americium, the usual kind, the orbital moment cancels the spin, so americium may really have no moment.", "r²SCAN puts the filled 5f levels of americium too high and the empty ones too low, so the real gap may be much wider than r²SCAN's, as it was by 1.5 to 2 eV in our tests of three dioxides.", "With spin–orbit coupling a gap in r²SCAN+U is usually too narrow, so it needn't be nearer the real one than the gap without.", "r²SCAN+U can choose the wrong magnetic order, or give one to a crystal that really has none."], "caution": "The crystal's structure or ground state is in some doubt; see the notes after the results.", "structure": {"cell": {"a": 3.889, "c": 11.89}, "sites": [["Ba", "2g", 0, 0, 0.1928], ["Cu", "1c", 0.5, 0.5, 0], ["Cu", "2h", 0.5, 0.5, 0.358], ["Am", "1b", 0, 0, 0.5], ["O", "2h", 0.5, 0.5, 0.1523], ["O", "4i", 0, 0.5, 0.3748]], "relaxed_in": "r²SCAN+U (U = 3 eV on Cu)", "starting_structure": "a guess, made by putting other elements into another crystal's structure, with its cell estimated from like compounds, by learned potentials and a fit to DFT's volumes"}, "values": {"filled_shells": {"Ba 5p": {"electrons_per_atom": 5.9, "centre_eV": -12.27, "lower_mark_eV": -12.6, "upper_mark_eV": -11.4}, "Cu 3d": {"electrons_per_atom": 9.4, "centre_eV": -4.14, "lower_mark_eV": -6.1, "upper_mark_eV": -2.0}, "Am 6d": {"electrons_per_atom": 1.2, "centre_eV": -4.56, "lower_mark_eV": -6.7, "upper_mark_eV": -2.7}, "Am 5f": {"electrons_per_atom": 6.2, "centre_eV": -0.74, "lower_mark_eV": -2.6, "upper_mark_eV": -0.1}, "O 2p": {"electrons_per_atom": 5.1, "centre_eV": -3.49, "lower_mark_eV": -6.1, "upper_mark_eV": -1.5}}, "shares_within_0.3_eV_of_the_valence_band_top_percent": {"Am 5f": 84, "O 2p": 11, "Cu 3d": 2, "Ba 5d": 1, "the rest": 2}, "shares_within_0.3_eV_of_the_conduction_band_bottom_percent": {"Cu 3d": 52, "Am 5f": 18, "O 2p": 18, "Am 6d": 1, "the rest": 10}, "shares_of_the_highest_filled_state_percent": {"Am 5f": 77, "O 2p": 20, "Cu 3d": 1, "the rest": 2}, "shares_of_the_lowest_empty_state_percent": {"Cu 3d": 70, "O 2p": 16, "Am 6d": 1, "the rest": 13}}, "ground_state": {"method": "r²SCAN+U", "program": "our DFT code", "energy_above_hull_meV_per_atom": 35, "magnetic_order": "antiferromagnetic"}, "notes_on_the_results": {"notes": ["The highest energy at which Ba 5p holds most of the states is −11.81 eV, and the next band begins 3.85 eV above that.", "The remaining notes are on the crystal's structure and ground state.", "The electrons with a U may settle in several states, and this is the lowest that a search found in this cell."]}, "run_times": {"this_property": ["Our DFT code, r²SCAN+U single point with density of states, 2 runs (24 atoms, 108 k-points, 500-point k-mesh for the density of states, spin-polarised): 2.7 to 4.8 min each on 16 vCPUs (Intel Xeon).", "Of these, the runs added for the analysis of the shells (methods run: r²SCAN+U) used 43 vCPU-minutes.", "Of these, the runs added for the analysis of the band edges (methods run: r²SCAN+U) used 77 vCPU-minutes.", "A calculation may also rest on runs that weren't added for it."]}}